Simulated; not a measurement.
{"formula": "MgCd3Se4", "space_group": "P-43m", "property": "Seebeck coefficient against doping and temperature", "of": {"carriers": "electrons"}, "method": {"name": "Boltzmann equation at a constant relaxation time, on HSE06's bands with spin–orbit coupling, as our own script fitted them to its levels and r²SCAN's", "program": "The DFT code and BoltzTraP2 26.3.1"}, "notes": ["BoltzTraP2 interpolated the bands from 61 k-points that symmetry leaves distinct, and misses further points near the edges by about 1 meV.", "Each mass is that of one parabolic band with as many electrons and the same conductivity or Seebeck coefficient.", "While one sign of carrier conducts, the coefficient depends on how the relaxation time changes with energy, and not on its length. The second set of values has scattering in proportion to the density of states, which in doped crystals missed measurements by more, nearly always falling short, and sometimes had the wrong sign.", "The highest power factor is sought among the dopings of 10¹⁷ to 10²¹ per cm³ that give the coefficient the carriers' own sign, and leave the Fermi level within 0.5 eV of the gap.", "Doping only moves the Fermi level in the static crystal's bands, which is crude at 10²¹ per cm³. Phonon drag and polarons are left out, and whether the crystal can be so doped or so heated isn't calculated.", "The remaining notes are on the crystal's structure and ground state.", "The gap in r²SCAN+rVV10 is typically 20 to 30% too narrow, by our tests."], "caution": "Some of these results are doubtful; see the notes after them.", "structure": {"cell": {"a": 6.057}, "sites": [["Mg", "1a", 0, 0, 0], ["Cd", "3c", 0, 0.5, 0.5], ["Se", "4e", 0.2446, 0.2446, 0.2446]], "relaxed_in": "r²SCAN+rVV10", "starting_structure": "a calculated one from the Open Quantum Materials Database"}, "values": {"net_doping_per_cm3": [1e+18, 1e+19, 1e+20, 1e+21], "seebeck_coefficient_microvolt_per_K": {"300 K": [-248, -90, -24, null], "600 K": [-338, -157, -48, null], "900 K": [-394, -205, -71, null]}, "seebeck_coefficient_with_scattering_by_density_of_states_microvolt_per_K": {"300 K": [-199, -57, -8, null], "600 K": [-284, -110, -17, null], "900 K": [-336, -151, -28, null]}, "conductivity_over_relaxation_time_1e18_per_ohm_m_s": {"300 K": [0.19, 1.7, 13, null], "600 K": [0.17, 1.7, 13, null], "900 K": [0.16, 1.6, 13, null]}, "fermi_level_above_the_conduction_band_bottom_eV": {"300 K": [0.0, 0.11, 0.44, null], "600 K": [-0.07, 0.08, 0.44, null], "900 K": [-0.16, 0.05, 0.42, null]}, "conductivity_mass_in_electron_masses": {"300 K": [0.15, 0.16, 0.22, null], "600 K": [0.16, 0.17, 0.22, null], "900 K": [0.17, 0.18, 0.22, null]}, "seebeck_mass_in_electron_masses": {"300 K": [0.14, 0.15, 0.17, null], "600 K": [0.15, 0.15, 0.17, null], "900 K": [0.15, 0.16, 0.17, null]}, "highest_power_factor_over_relaxation_time_1e10_W_per_m_K2_s": {"300 K": 1.5, "600 K": 4.2, "900 K": 7.5}, "doping_at_that_power_factor_per_cm3": {"300 K": 5e+18, "600 K": 1e+19, "900 K": 3e+19}, "seebeck_coefficient_at_that_power_factor_microvolt_per_K": {"300 K": -132, "600 K": -132, "900 K": -136}, "gap_of_these_bands_eV": 1.9}, "ground_state": {"method": "r²SCAN+rVV10", "program": "dft", "energy_above_hull_meV_per_atom": 8, "magnetic_order": "none"}, "notes_on_the_results": {"notes": ["The bands are r²SCAN's, corrected by a fit to HSE06's own levels at 34 k-points. Near the edges the fit misses a point that is left out of it by about 1 meV, on average.", "The bands have a gap of 1.90 eV, against a gap of 1.49 eV in r²SCAN with spin–orbit coupling.", "Within 0.3 eV of their bottom, the conduction bands have minima at Γ (one valley).", "A null Seebeck coefficient at one doping is where the Fermi level would lie over 0.5 eV beyond the gap, which wasn't calculated."], "on_the_method": {"known_error": "In our only tests with gaps over 1 eV in r²SCAN, on three oxides and TiCoSb, whose gaps reach 2.2 eV, it fell short of all 14 measured coefficients, typically by a third."}}, "run_times": {"this_property": ["r²SCAN single point, 2 runs (8 atoms): 5 s (54 k-points) and 8 s (256 k-points) on 4 vCPUs.", "r²SCAN single point with band energies, 2 runs (8 atoms, 54 k-points): 3 s (bands at 2 k-points) and 10 s (bands at 19 k-points) on 4 vCPUs.", "r²SCAN+SOC single point with band energies, 3 runs (8 atoms, 54 k-points): from 13 s (bands at 20 k-points) to 26 s (bands at 50 k-points) on 16 vCPUs (AMD EPYC), summing to 53 s.", "r²SCAN+SOC single point with band energies, 2 runs (8 atoms, 54 k-points): 15 s (bands at 2 k-points) and 21 s (bands at 4 k-points) on 4 vCPUs (AMD EPYC).", "Gaussian-process model of a hybrid's correction to the bands, 3 runs: 1 s each on 4 vCPUs (AMD EPYC), summing to 3 s.", "HSE06+SOC single point with band energies, 3 runs (8 atoms, 3×3×3 k-mesh, light settings): from 2.7 min (bands at 9 k-points) to 3.9 min (bands at 12 k-points) on 16 vCPUs (AMD EPYC), summing to 9.6 min.", "BoltzTraP2, band interpolation and Boltzmann transport (8 atoms, 18 bands, 61 irreducible k-points): 8 s on 4 vCPUs (AMD EPYC).", "BoltzTraP2, band interpolation and search for valleys (8 atoms, 18 bands, 61 irreducible k-points): 5 s on 4 vCPUs (AMD EPYC).", "Together these used 2.9 vCPU-hours."]}}